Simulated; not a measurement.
{"formula": "CdF2", "space_group": "Fm-3m", "property": "the optical frequencies, with the atoms that move in each", "method": {"name": "lattice dynamics at Γ, starting from the crystal as relaxed in optB86b-vdW", "program": "VASP 6.6.1", "run_in": "optB86b-vdW", "as_run": ["VASP calculated the vibrations at Γ from displacements in optB86b-vdW, for the relaxed crystal."], "in_general": "The harmonic frequencies at the zone centre of the primitive cell are calculated in the ground state's own method and magnetic order, for a metal or an insulator. They leave out the longitudinal shift, anharmonicity and the rest of the zone, so they can't show that a crystal is stable. Against 15 or more crystals' measurements, r²SCAN's and HSE06's highest frequency was typically 2 or 3% off, more if soft. Our DFT code gives the force constants, or VASP the forces on displaced atoms, from which our own scripts take them. The scripts impose the crystal's symmetry and the acoustic sum rule, and find the modes."}, "notes": ["VASP calculated the vibrations at Γ from displacements in optB86b-vdW, for the relaxed crystal."], "values": {"lowest_optical_vibration_at_Γ_in_cm⁻¹": 215, "highest_vibration_at_Γ_without_the_longitudinal_shift_in_cm⁻¹": 302}, "structure": {"cell": {"a": 5.418}, "sites": [["Cd", "4a", 0, 0, 0], ["F", "8c", 0.25, 0.25, 0.25]], "relaxed_in": "optB86b-vdW", "starting_structure": "a measured one from the Crystallography Open Database"}, "notes_on_the_results": {"notes": ["Optical vibrations at Γ in cm⁻¹, each with the element that has the largest share of its kinetic energy: 215 (×3, 75% F), 302 (×3, 100% F). In a polar crystal these are the transverse frequencies.", "Each element's frequency in cm⁻¹, if one of its atoms moved in every primitive cell, all in step, with the other atoms held, as a root mean square over sites and directions: Cd 108 and F 251. That leaves out the forces between an atom and its own copies, the nearest 3.8 Å away, so an atom that moved alone could be far faster. The root mean square of all the frequencies at Γ, with the three acoustic ones as zero, is 214 cm⁻¹."]}, "run_times": {"this_calculation": ["VASP, optB86b-vdW forces in one displaced cell for Γ phonons, 2 runs (3 atoms, 6×6×6 k-mesh): 22 to 25 s each on 16 vCPUs (Intel Xeon)."]}}